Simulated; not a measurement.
{"formula": "TlGaTe2", "space_group": "I4/mcm", "property": "sound speeds, the Debye temperature, and rough estimates of the thermal conductivity", "method": {"name": "Christoffel's equation for sound, starting from the crystal as relaxed in optB88-vdW", "program": "VASP 6.6.1", "run_in": "optB88-vdW", "by_quantity": ["Debye temperature, longitudinal speed of sound, transverse speed of sound: optB88-vdW, from the elastic constants"], "in_general": "The elastic constants, from strained cells in the ground state's own method, give the speeds and the Debye temperature. Cahill's model gives the conductivity of a glass, and Slack's formula a rough one for the crystal, with no scattering calculated and the anharmonicity guessed from Poisson's ratio. In our test on 51 measured crystals, with r²SCAN's elastic constants, Slack's was typically off by a factor of 2.6, either way. The ground state's own program gives the stresses. Our own scripts fit the elastic constants to them, and apply the published formulas."}, "structure": {"cell": {"a": 8.548, "c": 6.939}, "sites": [["Tl", "4a", 0, 0, 0.25], ["Ga", "4b", 0, 0.5, 0.25], ["Te", "8h", 0.1707, 0.6707, 0]], "relaxed_in": "optB88-vdW", "starting_structure": "a measured one from the Crystallography Open Database"}, "values": {"longitudinal_sound_speed_of_a_polycrystal_in_km/s": 2.54, "shear_sound_speed_of_a_polycrystal_in_km/s": 1.43, "Debye_mean_of_the_sound_speeds_in_km/s": 1.58, "highest_sound_speed_in_any_direction_in_km/s": 3.02, "lowest_sound_speed_in_any_direction_in_km/s": 1.19, "acoustic_impedance_of_a_polycrystal_in_MRayl": 17.6, "Debye_temperature_from_the_elastic_constants_in_K": 148, "least_lattice_thermal_conductivity_at_300_K_by_Cahill's_model_in_W/(m_K)": 0.29, "lattice_thermal_conductivity_at_300_K_by_Slack's_formula_in_W/(m_K)": 1.4}, "notes_on_the_results": {"notes": ["Sound, from the elastic constants by VASP's optB88-vdW: in a polycrystal 2.54 km/s lengthwise and 1.43 in shear, from a bulk modulus of 25.9 GPa, a shear modulus of 14.1 GPa and a density of 6.93 g/cm³. Its acoustic impedance is 17.6 MRayl.", "The three waves' speeds in km/s are 2.34, 1.47 and 1.36 along a; 3.02, 1.47 and 1.47 along c. Over all directions they range from 1.19 to 3.02.", "Debye temperature: 148 K, from a mean speed of 1.58 km/s, which is over the single crystal's directions and weights the slowest waves most.", "Cahill's model gives 0.29 W/(m K) at 300 K for the conductivity that its lattice would have as a glass, which is roughly the least that it could have.", "Slack's formula gives 1.4 W/(m K) at 300 K, for 8 atoms in the primitive cell and a Grüneisen parameter of 1.59, which is only guessed from Poisson's ratio, 0.27. No scattering of phonons was calculated."]}, "run_times": {"this_calculation": ["The learned potential PET-OMat, finite-difference Hessian to precondition DFT's relaxation, 4 runs (8 atoms): 11 to 12 s each on 4 vCPUs (AMD EPYC), summing to 45 s.", "VASP, optB88-vdW relaxation in a fixed cell for the elastic constants, 4 runs (8 atoms, 10×10×10 k-mesh, 3 steps): 11 to 16 min each on 16 vCPUs, summing to 52 min.", "Together these used 14 vCPU-hours."]}}